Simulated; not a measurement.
{"series": "the O 1s line of O that is bonded to three Hf at an interface, from that of the amorphous SiO₂ there, by the stack", "what_changes": "the stack, and the atom's own place and strain", "about": "These values are gathered from the members' own records, and the series may have further members that aren't given here. A pair of members is compared in the methods that have both. The methods disagree on it if two put it in opposite orders, each by more than any stated margin, and it's otherwise too close to tell if one is within that margin. Signs are counted likewise. A percentage is null where the mean size is within the margin. Agreement between methods doesn't show that they're right.", "quantities": [{"quantity": "its shift, in eV", "methods_and_checks": [{"for": ["O123 in a stack of La-doped HfO₂/SiO₂ on Si(001), 0.9 Å into the amorphous HfO₂ from interface 2", "O184 in a stack of HfO₂/SiO₂ on Si(001), 0.1 Å into the amorphous SiO₂ from interface 3", "O219 in a stack of Hf₀.₅Zr₀.₅O₂/SiO₂ on Si(001), 1.3 Å into the amorphous Hf₀.₅Zr₀.₅O₂ from interface 3", "O222 in a stack of HfO₂/SiO₂ on Si(110), 0.8 Å into the amorphous HfO₂ from interface 3", "O255 in a stack of Al-doped HfO₂/SiO₂ on Si(001), 1.0 Å into the amorphous HfO₂ from interface 3", "O263 in a stack of HfO₂/SiO₂ on Si(001) (model 2), 1.7 Å into the amorphous HfO₂ from interface 3", "O268 in a stack of HfO₂/nitrided SiO₂ on Si(001), 2.0 Å into the amorphous HfO₂ from interface 2"], "about": "XPS binding energies by ΔSCF in VASP 6.6.1, with plane waves to 420 eV and PAW potentials, in the screened hybrid HSE06, the meta-GGA r²SCAN and the GGA PBEsol, each self-consistent. A binding energy is the total energy with one core electron taken from one atom, less the ground state's, with the atoms held. The valence electrons relax about the hole. The hole is spherical and has no spin, and the other core electrons are frozen, so there are no multiplets, spin–orbit splittings, satellites or widths. The structures were relaxed beforehand in our DFT code's HSE06. The runs have the one k-point (¼, ¼, ¼). The electron leaves the cell, and the hole's periodic images are removed by this study's own solution of Komsa and Pasquarello's model, with the layers' calculated optical permittivities. That leaves a lone hole at its nearest interface, with the thick layer on each side going on for ever, and with any layer of under 8.5 Å between them as it is. No layer has free carriers. Each binding energy is calculated as a difference from the same line in a gas, and put on an absolute scale by the measured O 1s at 539.9 eV in H₂O (as given in Huang, J. Chem. Theory Comput., 20, 7990, 2024). A shift uses no measured value. The valence edge of Si is its bulk's, at the layer's middle in the clean stack, in each functional's own bands, and a crystal's includes spin–orbit coupling. Its distance from this cell's last filled level is our DFT code's, with r²SCAN's for PBEsol. A measurement from the Fermi level is higher by that level's height over the edge. Against measurements, this study's HSE06 values (r²SCAN's at metals) were off on average by 0.32 eV (28.4%) in 55 shifts of atoms at interfaces or defects (with the right sign in 50 of the 51 of 0.3 eV or more), 0.33 eV (12.1%) in 16 shifts between layers (with the right sign in 16 of the 16 of 0.3 eV or more) and 0.42 eV (42% of a typical shift of 1 eV) in 38 lines counted from another element's or from a metal's Fermi level. Our marks are 25% with nine right signs in ten for each of the first two groups, and 0.5 eV for the third. By those, the first misses. Without GeO₂'s values, whose miss led us to change Ge's PAW file, the first group was 0.29 eV (26.6%) off, and the first misses. 49 more measured values have no calculated one. A measured peak's assignment to a bonding is itself often inferred, and some were measured on another shell, as Ga's and Ge's 3d. Of the shifts in the first two groups, O's 12 were 0.50 eV (32.1%) off. As a test of the frozen core, HSE06's shifts between gas molecules were set against all-electron ΔSCF in PySCF: O 1s was, on average over 15 shifts, 0.02 eV (1%) off. Each value is one atom's, in one small model, and atoms of one bonding differ by a few tenths of an eV in a glass. The core is frozen but for the hole."}, {"for": ["O184 in a stack of HfO₂/SiO₂ on Si₀.₅Ge₀.₅(001), 0.1 Å into the amorphous SiO₂ from interface 3"], "about": "XPS binding energies by ΔSCF in VASP 6.6.1, with plane waves to 420 eV and PAW potentials, in the screened hybrid HSE06, the meta-GGA r²SCAN and the GGA PBEsol, each self-consistent. A binding energy is the total energy with one core electron taken from one atom, less the ground state's, with the atoms held. The valence electrons relax about the hole. The hole is spherical and has no spin, and the other core electrons are frozen, so there are no multiplets, spin–orbit splittings, satellites or widths. The structures were relaxed beforehand in our DFT code's HSE06. The runs have the one k-point (¼, ¼, ¼). The electron leaves the cell, and the hole's periodic images are removed by this study's own solution of Komsa and Pasquarello's model, with the layers' calculated optical permittivities. That leaves a lone hole at its nearest interface, with the thick layer on each side going on for ever, and with any layer of under 8.5 Å between them as it is. No layer has free carriers. Each binding energy is calculated as a difference from the same line in a gas, and put on an absolute scale by the measured O 1s at 539.9 eV in H₂O (as given in Huang, J. Chem. Theory Comput., 20, 7990, 2024). A shift uses no measured value. The valence edge of Si₀.₅Ge₀.₅ is its bulk's, at the layer's middle in the clean stack, in each functional's own bands, and a crystal's includes spin–orbit coupling. Its distance from this cell's last filled level is our DFT code's, with r²SCAN's for PBEsol. A measurement from the Fermi level is higher by that level's height over the edge. Against measurements, this study's HSE06 values (r²SCAN's at metals) were off on average by 0.32 eV (28.4%) in 55 shifts of atoms at interfaces or defects (with the right sign in 50 of the 51 of 0.3 eV or more), 0.33 eV (12.1%) in 16 shifts between layers (with the right sign in 16 of the 16 of 0.3 eV or more) and 0.42 eV (42% of a typical shift of 1 eV) in 38 lines counted from another element's or from a metal's Fermi level. Our marks are 25% with nine right signs in ten for each of the first two groups, and 0.5 eV for the third. By those, the first misses. Without GeO₂'s values, whose miss led us to change Ge's PAW file, the first group was 0.29 eV (26.6%) off, and the first misses. 49 more measured values have no calculated one. A measured peak's assignment to a bonding is itself often inferred, and some were measured on another shell, as Ga's and Ge's 3d. Of the shifts in the first two groups, O's 12 were 0.50 eV (32.1%) off. As a test of the frozen core, HSE06's shifts between gas molecules were set against all-electron ΔSCF in PySCF: O 1s was, on average over 15 shifts, 0.02 eV (1%) off. Each value is one atom's, in one small model, and atoms of one bonding differ by a few tenths of an eV in a glass. The core is frozen but for the hole."}, {"for": ["O184 in a stack of HfO₂/SiO₂ on Si₀.₇₅Ge₀.₂₅(001), 0.1 Å into the amorphous SiO₂ from interface 3"], "about": "XPS binding energies by ΔSCF in VASP 6.6.1, with plane waves to 420 eV and PAW potentials, in the screened hybrid HSE06, the meta-GGA r²SCAN and the GGA PBEsol, each self-consistent. A binding energy is the total energy with one core electron taken from one atom, less the ground state's, with the atoms held. The valence electrons relax about the hole. The hole is spherical and has no spin, and the other core electrons are frozen, so there are no multiplets, spin–orbit splittings, satellites or widths. The structures were relaxed beforehand in our DFT code's HSE06. The runs have the one k-point (¼, ¼, ¼). The electron leaves the cell, and the hole's periodic images are removed by this study's own solution of Komsa and Pasquarello's model, with the layers' calculated optical permittivities. That leaves a lone hole at its nearest interface, with the thick layer on each side going on for ever, and with any layer of under 8.5 Å between them as it is. No layer has free carriers. Each binding energy is calculated as a difference from the same line in a gas, and put on an absolute scale by the measured O 1s at 539.9 eV in H₂O (as given in Huang, J. Chem. Theory Comput., 20, 7990, 2024). A shift uses no measured value. The valence edge of Si₀.₇₅Ge₀.₂₅ is its bulk's, at the layer's middle in the clean stack, in each functional's own bands, and a crystal's includes spin–orbit coupling. Its distance from this cell's last filled level is our DFT code's, with r²SCAN's for PBEsol. A measurement from the Fermi level is higher by that level's height over the edge. Against measurements, this study's HSE06 values (r²SCAN's at metals) were off on average by 0.32 eV (28.4%) in 55 shifts of atoms at interfaces or defects (with the right sign in 50 of the 51 of 0.3 eV or more), 0.33 eV (12.1%) in 16 shifts between layers (with the right sign in 16 of the 16 of 0.3 eV or more) and 0.42 eV (42% of a typical shift of 1 eV) in 38 lines counted from another element's or from a metal's Fermi level. Our marks are 25% with nine right signs in ten for each of the first two groups, and 0.5 eV for the third. By those, the first misses. Without GeO₂'s values, whose miss led us to change Ge's PAW file, the first group was 0.29 eV (26.6%) off, and the first misses. 49 more measured values have no calculated one. A measured peak's assignment to a bonding is itself often inferred, and some were measured on another shell, as Ga's and Ge's 3d. Of the shifts in the first two groups, O's 12 were 0.50 eV (32.1%) off. As a test of the frozen core, HSE06's shifts between gas molecules were set against all-electron ΔSCF in PySCF: O 1s was, on average over 15 shifts, 0.02 eV (1%) off. Each value is one atom's, in one small model, and atoms of one bonding differ by a few tenths of an eV in a glass. The core is frozen but for the hole."}], "members": [{"member": "O123 in a stack of La-doped HfO₂/SiO₂ on Si(001), 0.9 Å into the amorphous HfO₂ from interface 2", "HSE06": -1.75, "r²SCAN": -1.81, "PBEsol": -1.68}, {"member": "O184 in a stack of HfO₂/SiO₂ on Si(001), 0.1 Å into the amorphous SiO₂ from interface 3", "HSE06": -1.06, "r²SCAN": -1.13, "PBEsol": -1.03}, {"member": "O184 in a stack of HfO₂/SiO₂ on Si₀.₅Ge₀.₅(001), 0.1 Å into the amorphous SiO₂ from interface 3", "HSE06": -1.1, "r²SCAN": -1.17, "PBEsol": -1.07}, {"member": "O184 in a stack of HfO₂/SiO₂ on Si₀.₇₅Ge₀.₂₅(001), 0.1 Å into the amorphous SiO₂ from interface 3", "HSE06": -1.05, "r²SCAN": -1.11, "PBEsol": -1.02}, {"member": "O219 in a stack of Hf₀.₅Zr₀.₅O₂/SiO₂ on Si(001), 1.3 Å into the amorphous Hf₀.₅Zr₀.₅O₂ from interface 3", "HSE06": -1.32, "r²SCAN": -1.4, "PBEsol": -1.34}, {"member": "O222 in a stack of HfO₂/SiO₂ on Si(110), 0.8 Å into the amorphous HfO₂ from interface 3", "HSE06": -1.47, "r²SCAN": -1.51, "PBEsol": -1.38}, {"member": "O255 in a stack of Al-doped HfO₂/SiO₂ on Si(001), 1.0 Å into the amorphous HfO₂ from interface 3", "HSE06": -1.02, "r²SCAN": -1.1, "PBEsol": -1.02}, {"member": "O263 in a stack of HfO₂/SiO₂ on Si(001) (model 2), 1.7 Å into the amorphous HfO₂ from interface 3", "note": "The disorder of so small a cell leaves a built-in field of about 0.6 V/nm in the film, in HSE06, which shifts its levels with depth.", "HSE06": -1.89, "r²SCAN": -1.92, "PBEsol": -1.78}, {"member": "O268 in a stack of HfO₂/nitrided SiO₂ on Si(001), 2.0 Å into the amorphous HfO₂ from interface 2", "HSE06": -1.29, "r²SCAN": -1.33}], "agreement": {"margin": 0.1, "all methods": {"on_each_member's_sign": {"agree": 9, "disagree": 0}, "on_each_pair's_order": {"agree": 27, "disagree": 0, "too_close_to_tell": 9}}, "r²SCAN against HSE06": {"on_each_member's_sign": {"agree": 9, "disagree": 0}, "on_each_pair's_order": {"agree": 29, "disagree": 0, "too_close_to_tell": 7}, "mean_difference": -0.0589, "mean_absolute_difference_as_percent_of_the_mean_size": 4.4, "mean_absolute_difference_in_changes_between_members_as_percent_of_their_mean_size": 5.9}, "PBEsol against HSE06": {"on_each_member's_sign": {"agree": 8, "disagree": 0}, "on_each_pair's_order": {"agree": 20, "disagree": 0, "too_close_to_tell": 8}, "mean_difference": 0.0425, "mean_absolute_difference_as_percent_of_the_mean_size": 3.6, "mean_absolute_difference_in_changes_between_members_as_percent_of_their_mean_size": 13.4}}}]}